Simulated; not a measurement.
{"formula": "BaMgAg2", "space_group": "R-3m", "property": "plasma frequency and Fermi velocity", "method": {"name": "r²SCAN", "program": "The DFT code and BoltzTraP2 26.3.1", "known_error": "In our tests on 28 metals, its plasma frequencies missed the measured ones by 13% in the median and were mostly too high, most of all in the magnets Fe and FeSn, at 1.7 and 2.6 times the measured."}, "notes": ["BoltzTraP2 interpolated the bands from 196 irreducible k-points. The sums over the Fermi surface are at 300 K, without spin–orbit coupling. The plasma frequency is Drude's, unscreened. All electrons are taken to have one mean free path λ, which isn't calculated. Correlations that make electrons heavier are left out."], "structure": {"cell": {"a": 4.826, "c": 17.03}, "sites": [["Ba", "3a", 0, 0, 0], ["Mg", "3b", 0, 0, 0.5], ["Ag", "6c", 0, 0, 0.1962]], "relaxed_in": "r²SCAN", "starting_structure": "a calculated one from the Alexandria database"}, "values": {"plasma_frequency_eV": 4.86, "rms_fermi_velocity_1e5_m_per_s": 6.96, "resistivity_times_mean_free_path_1e-16_ohm_m2": 15.9, "lowest_plasma_frequency_eV": 3.41, "highest_plasma_frequency_eV": 5.45, "resistivity_times_mean_free_path_along_best_axis_1e-16_ohm_m2": 13.4, "resistivity_times_mean_free_path_along_worst_axis_1e-16_ohm_m2": 26.0}, "ground_state": {"method": "r²SCAN", "program": "dft", "energy_above_hull_meV_per_atom": 5, "magnetic_order": "none"}, "notes_on_the_results": {"notes": ["The plasma frequency is 5.45 eV in the ab plane and 3.41 along c, with a root mean square of 4.86. On their own k-mesh, these sums have 0.53 states per eV and atom at the Fermi level.", "The resistivity times λ is 13.4 × 10⁻¹⁶ Ω m² in the ab plane and 26.0 along c, with a harmonic mean of 15.9."]}, "run_times": {"this_property": ["r²SCAN single point with band energies, 3 runs (4 atoms, 448 k-points): from 11 s (bands at 72 k-points) to 20 s (bands at 320 k-points) on 4 vCPUs (AMD EPYC), summing to 48 s.", "BoltzTraP2, band interpolation and Boltzmann transport, 2 runs (4 atoms, 3 bands): 8 s (196 irreducible k-points) and 9 s (72 irreducible k-points) on 4 vCPUs (AMD EPYC).", "Together these used 4.3 vCPU-minutes."]}}